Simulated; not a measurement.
{"formula": "AgSbSCl2", "space_group": "Cmcm", "property": "one free layer's structure and bands, and the energy to peel it off the crystal", "method": {"name": "r²SCAN+rVV10, with HSE06 for the gap that is marked so", "program": "dft", "known_error": "In our tests its exfoliation energies lay within the wide scatter of measurements for three crystals and 35% under the one measurement for a fourth, the gaps of 11 monolayers were on average a fifth narrower than tunnelling spectra give on a substrate (which itself narrows them), and the ionisation energies of three dichalcogenides were within 0.15 eV of the usual values on a substrate, so that with the narrow gaps their affinities came out 0.4 to 0.6 eV too large, while wide-gap BN's ionisation energy was 1.5 eV too small. Those tests were all without HSE06."}, "notes": ["Energies are for each Å² that the layer has in the crystal.", "X lies along the layer's a, and Y along its b.", "The layer's other figures leave out spin–orbit coupling.", "The layer was relaxed with about 14 Å of vacuum between its images, keeping its symmetry, and wasn't tested for distortions or unstable vibrations.", "The space group and the ground state are the bulk crystal's, as are the sizes of the errors in the later notes, though their warnings about the method hold for the layer too.", "The remaining notes are on the crystal's structure and ground state.", "r²SCAN+rVV10 puts Cu's and Ag's filled d levels too high, so such a compound's gap is typically 1 to 2 eV too narrow, and can close."], "caution": "Some of these results are doubtful; see the notes after them.", "structure": {"free_layer": {"layer_group_in_its_standard_setting": "pmma", "cell": {"a": 3.696, "b": 10.148, "gamma": 90.0}, "columns": ["element", "x", "y", "height_Å"], "atoms": [["Ag", 0.0, 0.0, 0.0], ["Ag", 0.0, 0.5, 0.0], ["Sb", 0.5, 0.25, -2.344], ["Sb", 0.5, 0.75, 2.344], ["S", 0.0, 0.25, -0.655], ["S", 0.0, 0.75, 0.655], ["Cl", 0.5, 0.5048, -2.103], ["Cl", 0.5, 0.9952, -2.103], ["Cl", 0.5, 0.0048, 2.103], ["Cl", 0.5, 0.4952, 2.103]], "relaxed_in": "r²SCAN+rVV10"}, "bulk_crystal": {"cell": {"a": 3.884, "b": 13.922, "c": 8.662}, "sites": [["Ag", "4a", 0, 0, 0], ["Sb", "4c", 0, 0.2976, 0.25], ["S", "4c", 0, 0.9184, 0.25], ["Cl", "8f", 0, 0.3452, 0.5543]], "relaxed_in": "r²SCAN+rVV10", "starting_structure": "a calculated one from the Alexandria database"}}, "values": {"exfoliation_energy_meV_per_Å2": null, "exfoliation_energy_without_relaxing_the_layer_meV_per_Å2": 57.0, "layer_band_gap_eV": null, "layer_spacing_in_the_crystal_Å": 6.96, "shortest_contact_between_layers_Å": 3.25}, "ground_state": {"method": "r²SCAN+rVV10", "program": "dft", "energy_above_hull_meV_per_atom": 18, "magnetic_order": "none"}, "notes_on_the_results": {"notes": ["The state of the free layer is in doubt, since its cell was still changing at our limit on its steps. So the relaxed layer's figures are unreliable, and none is given as a value. Its structure is given as its runs left it.", "The layer changes its shape when it's freed, with atoms moving by up to 0.5 Å.", "Where the edges lie is less sure than the gap, since other valleys may come close.", "In HSE06, by the DFT code, at the same positions and without spin–orbit coupling, the layer's gap is 2.15 eV, indirect by 0.21 eV. The crystal's gap in HSE06 is 1.71 eV.", "In the DFT code's r²SCAN+rVV10, the layer's gap is 1.31 eV with spin–orbit coupling and 1.35 eV without.", "The shortest contact between the crystal's layers is Sb–Cl, which may be partly a chemical bond, unlike those in the van der Waals crystals of our tests."]}, "run_times": {"this_property": ["r²SCAN+rVV10 single point, 6 runs (10 atoms): from 10 s (72 k-points) to 16 s (18 k-points, cell with vacuum) on 4 vCPUs (Intel Xeon), summing to 78 s.", "r²SCAN+rVV10 relaxation in a fixed cell, 6 runs (10 atoms, 18 k-points, cell with vacuum): from 15 s (5 steps) to 38 s (6 steps) on 4 vCPUs (Intel Xeon), summing to 2.9 min.", "r²SCAN+rVV10 relaxation in a fixed cell, 5 runs (10 atoms, 18 k-points, cell with vacuum): from 9 s (7 steps) to 15 s (5 steps) on 16 vCPUs (Intel Xeon), summing to 60 s.", "r²SCAN+rVV10 single point with band energies, 4 runs (10 atoms, cell with vacuum): from 16 s (12 k-points, bands at 25 k-points) to 28 s (12 k-points, bands at 43 k-points) on 16 vCPUs (Intel Xeon), summing to 84 s.", "HSE06 single point with band energies (10 atoms, 18 k-points, bands at 5 k-points): 31 s on 32 vCPUs (Intel Xeon).", "HSE06 single point with band energies (10 atoms, 80 k-points, bands at 1 k-point): 22 s on 16 vCPUs (Intel Xeon).", "r²SCAN+rVV10+SOC single point with band energies (10 atoms, 10 k-points, bands at 13 k-points, cell with vacuum): 20 s on 16 vCPUs (Intel Xeon).", "Together these used 83 vCPU-minutes."]}}